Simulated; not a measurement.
{"formula": "Pb2CeF8", "space_group": "C2/m", "property": "relaxed structure and formation energy", "method": {"name": "r²SCAN+rVV10", "program": "dft", "known_error": "On layered crystals in our tests, it missed measured formation enthalpies by 0.08 eV per atom and volumes by 1.9% on average; but in 131 F-rich crystals, r²SCAN+rVV10, mostly without a U, made every volume smaller than the measured one, by 6% on average. Its competing phases and elements may have used any of our builds. Put on one zero, their energies agreed within 0.13 meV per atom in nine of ten, but about one magnetic run in fifty ended in another state."}, "notes": ["A learned potential took the relaxation's first steps, and DFT finished it. No distortion of lower symmetry was looked for, except any that an order of spins or orbitals brings, so the crystal may be unstable against one.", "The values with spin–orbit coupling rest on a further run, with no atom moved. All the others leave it out. In our tests on four compounds of Pb, formation energies lay 0.12 eV per atom below measured enthalpies on average without the coupling, and 0.03 below with it.", "The hull is built from a list of measured and predicted phases of these elements, in the same method. Most of those were relaxed by a learned potential and then loosely by DFT, which in a few left the potential's cell as it was.", "Without spin–orbit coupling, which lowers free atoms of Tl, Pb, Bi and Po, the cohesive energy is too high.", "A label such as F1 counts that element's sites, in the structure's order.", "The formation energy is relative to fcc Pb, fcc Ce and F₂ molecules.", "Our list of phases has no other structure of this formula, so none was compared."], "caution": "Some of these results are doubtful; see the notes after them.", "values": {"formation_energy_eV_per_atom": -3.264, "energy_above_hull_meV_per_atom": 0, "cohesive_energy_eV_per_atom": 4.87, "band_gap_eV": 1.38, "gap_is_direct": false, "least_direct_gap_eV": 1.4, "density_g_per_cm3": 7.53, "volume_Å3_per_atom": 14.17, "magnetic_order": "none", "formation_energy_with_spin_orbit_eV_per_atom": -3.197, "band_gap_with_spin_orbit_eV": 1.3, "least_direct_gap_with_spin_orbit_eV": 1.32, "dimensions_of_bonding": 3, "is_polar": false, "nearest_neighbours_Å": {"Ce–F": 2.19, "Pb–F": 2.35}, "neighbours": {"Pb": "9 F at 2.35 to 2.73 Å [1 more F at 3.17 Å]", "Ce": "8 F (2 at 2.19, 2 at 2.22 and 4 at 2.37 Å) [CeF₈ cube]", "F1": "1 Ce at 2.19 Å and 2 Pb at 2.59 Å", "F2": "1 Ce at 2.22 Å and 3 Pb (1 at 2.64 and 2 at 2.73 Å)", "F3": "3 Pb (1 at 2.35 and 2 at 2.50 Å)", "F4": "2 Ce at 2.37 Å (118° apart) and 1 Pb at 2.72 Å"}, "shortest_distances_of_other_pairs_Å": {"Pb–Pb": 3.86}, "lowest_mixture_of_other_formulas": [{"formula": "PbCeF6", "space_group": "P2/c", "share_of_atoms": 0.727, "formation_energy_eV_per_atom": -3.506, "structure_is_by_analogy": true}, {"formula": "PbF2", "space_group": "Pnma", "share_of_atoms": 0.273, "formation_energy_eV_per_atom": -2.591, "structure_is_from": "the Materials Project"}], "energy_above_that_mixture_meV_per_atom": -8}, "structure": {"cell": {"a": 14.485, "b": 4.054, "c": 5.678, "beta": 110.78}, "sites": [["Pb", "4i", 0.3192, 0, 0.3252], ["Ce", "2a", 0, 0, 0], ["F", "4i", 0.094, 0, 0.3999], ["F", "4i", 0.1459, 0, 0.9539], ["F", "4i", 0.2851, 0, 0.6996], ["F", "4i", 0.4835, 0, 0.1973]], "relaxed_in": "r²SCAN+rVV10", "before_relaxation": {"source": "a calculated one from the Alexandria database", "space_group": "C2/m", "cell": {"a": 14.875, "b": 4.099, "c": 5.837, "beta": 109.72}, "sites": [["Pb", "4i", 0.3198, 0, 0.3276], ["Ce", "2a", 0, 0, 0], ["F", "4i", 0.0894, 0, 0.3883], ["F", "4i", 0.1455, 0, 0.9614], ["F", "4i", 0.2774, 0, 0.6867], ["F", "4i", 0.4792, 0, 0.1869]]}}, "notes_on_the_results": {"notes": ["Through its 9 F, Pb shares faces with 2 Pb, edges with 4 Pb and 2 Ce, and corners with 3 Ce. Through its 8 F, Ce shares edges with 4 Pb and 2 Ce, and corners with 6 Pb.", "The relaxed crystal is itself among the listed phases, one from Alexandria.", "No moments survive from a start with parallel spins.", "The band gap is indirect, from a point near k = (1, 0.4, −0.5) to the zone-boundary point k = (0.5, 0.5, 0). The least direct gap lies at a point near k = (1, 0.43, −0.5). Here k is in the reciprocal axes of the conventional cell.", "Spin–orbit coupling narrows the gap in r²SCAN+rVV10 little, if at all. In our tests on such compounds of Pb, Bi or Po, that gap was typically 20 to 30% narrower than HSE06's, which may itself be too wide."]}, "run_times": {"relaxation_and_ground_state": ["The learned potential PET-MAD, first guess at the structure, which DFT may not use (11 atoms): 7 s on 4 vCPUs (AMD EPYC).", "r²SCAN+rVV10 single point, 2 runs (11 atoms): 8 s (48 k-points) and 22 s (64 k-points, spin-polarised) on 4 vCPUs (Intel Xeon).", "r²SCAN+rVV10 relaxation, 2 runs (11 atoms): 9 s (243 k-points, 2 steps) and 13 s (64 k-points, 9 steps) on 16 vCPUs (Intel Xeon).", "r²SCAN+rVV10 single point with band energies (11 atoms, 64 k-points, bands at 112 k-points): 9 s on 16 vCPUs (Intel Xeon).", "r²SCAN+rVV10 single point with band energies (11 atoms, 64 k-points, bands at 31 k-points): 11 s on 4 vCPUs (Intel Xeon).", "r²SCAN+rVV10+SOC single point with band energies (11 atoms, 48 k-points, bands at 13 k-points): 10 s on 16 vCPUs (Intel Xeon).", "Together these used 14 vCPU-minutes."]}}